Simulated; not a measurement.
{"formula": "Y4Se3", "space_group": "R-3m", "property": "optical response and colour of a metal", "method": {"name": "r²SCAN+rVV10", "program": "dft", "known_error": "In our tests on 21 metals, its reflectance near 633 nm missed the measured one by 4 percentage points in the median, but by 19 to 28 in copper, TiN and AuAl₂, and in an earlier test by 38 in VN."}, "notes": ["The spectrum is that of independent particles, without local fields or spin–orbit coupling. The free electrons' damping isn't calculated, but taken as 0.1 eV. The transitions between bands are smeared by 0.1 eV, and their lifetimes, which would smooth peaks and dips, are left out.", "A reflectance is a flat surface's at normal incidence, and the colour is that of its mirror reflection in daylight. They and ε are means over polarisations. The film is free-standing and has that mean ε, and the sunlight is AM1.5G. The sphere is far smaller than the wavelength, and a value for a range is a mean over photon energy.", "The lowest plasmon is taken as the first energy at which ε₁ rises through zero with an ε₂ under 2, or under 5 if that zero is sharp. The strongest peak of energy loss can lie far higher. Over 8 eV ε₁ often grazes zero, so the plasmon can be many eV wide, and another zero could have counted. Its energy hasn't been tested against measurement."], "values": {"unscreened_plasma_energy_of_free_electrons_eV": 2.36, "least_unscreened_plasma_energy_over_polarisations_eV": 1.82, "polarisation_of_plasmon_and_onset": "across c", "lowest_plasmon_eV": 15.67, "interband_onset_eV": null, "reflectance_percent": {"450 nm": 25, "550 nm": 61, "633 nm": 66, "650 nm": 67}, "permittivity_at_633_nm": {"ε1": -7.8, "ε2": 7.1}, "interband_ε2": {"0.5 eV": 69, "0.75 eV": 57, "1 eV": 47, "1.25 eV": 29, "1.5 eV": 15, "2 eV": 6.7, "3 eV": 3.2, "5 eV": 5.7}, "plasmonic_quality_−ε1/ε2_at_633_nm": 1.1, "colour_CIELAB": {"L*": 81, "a*": -4, "b*": 35, "C*": 36}, "sunlight_absorbed_by_an_opaque_piece_percent": 39, "daylight_through_a_10_nm_film_percent": 59, "width_of_hyperbolic_range_eV": 0.0, "absorption_of_a_small_sphere_in_water_um2_per_um3": {"400 to 700 nm": 43, "700 to 1350 nm": 5.5}, "mean_interband_ε2_from_800_to_2500_nm": 42}, "structure": {"cell": {"a": 3.954, "c": 39.534}, "sites": [["Y", "6c", 0, 0, 0.1306], ["Y", "6c", 0, 0, 0.3786], ["Se", "3a", 0, 0, 0], ["Se", "6c", 0, 0, 0.2465]], "relaxed_in": "r²SCAN+rVV10", "starting_structure": "a calculated one from the Alexandria database"}, "ground_state": {"method": "r²SCAN+rVV10", "program": "dft", "energy_above_hull_meV_per_atom": 22, "magnetic_order": "none"}, "notes_on_the_results": {"notes": ["The free electrons' plasma energy is 2.36 eV (2.6 across c and 1.8 along c). The plasmon is given for light polarised across c, where the crystal conducts best. That polarisation's ε₁ first rises through zero at 0.43 eV, but with an ε₂ of 79 that is too damped to count as a plasmon. The lowest zero that is sharp, or has little loss, is the plasmon at 15.67 eV.", "Up to 8 eV, the mean ε₂ of the transitions between bands has a local peak of 6.8 at 5.5 eV. For light polarised across c, the ε₂ of the transitions between bands is already over 1 at 0.3 eV, the lowest energy that is looked at, so no onset is given. A clear window, in which it stays under 1 just above the plasmon, is looked for only where the plasmon lies under 5 eV.", "At 633 nm, depending on the polarisation, it reflects 64% across c and 71% along c, a contrast of 8 points by the unrounded values.", "Between 0.5 and 5 eV, a small sphere of it in water absorbs with its most prominent peak at 2.43 eV, where its cross-section for each volume is 72 μm² per μm³ and ε is −3.7 + 3.4i for the polarisation that absorbs most. The sphere's plasmon needs ε₁ near −3.5 and a small ε₂.", "From 0.61 eV to 1.01 eV, ε₁ is negative for one polarisation and positive for another, and that is the widest of several such stretches. But to count as hyperbolic it has to be larger in size than ε₂ in both, and no such range is 0.05 eV wide. Within that stretch it comes nearest at 0.86 eV, where ε is −17 + 53i across c and 18 + 58i along c."]}, "run_times": {"this_property": ["r²SCAN+rVV10 single point with independent-particle optics (7 atoms, 432 k-points, 117 bands, k·p interpolation between the k-points): 62 s on 4 vCPUs (AMD EPYC)."]}}